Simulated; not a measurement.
{"formula": "Cs2NaRuCl6", "space_group": "P-3m1", "property": "relaxed structure and formation energy", "method": {"name": "r²SCAN+rVV10", "program": "dft"}, "notes": ["A learned potential took the relaxation's first steps, and DFT finished it. No distortion of lower symmetry was looked for, except any that an order of spins or orbitals brings, so the crystal may be unstable against one.", "The hull is built from a list of measured and predicted phases of these elements, in the same method. Most of those were relaxed by a learned potential and then loosely by DFT, which in a few left the potential's cell as it was.", "In our tests the cohesive energies of 22 transition metals missed by 0.4 eV per atom on average, and a compound carries its elements' errors in proportion.", "The formation energy is relative to bcc Cs, bcc Na, hcp Ru and Cl₂ molecules.", "Our list of phases has no other structure of this formula, so none was compared.", "Its gap is called direct or indirect in the zone of the magnetic cell, which is twice as large as the crystal's primitive cell and folds its bands.", "Without a U, the gap in r²SCAN+rVV10 of a compound with moments on an open d shell can be several times too narrow.", "The calculation leaves out spin–orbit coupling, which is strong on Ru, and can change or remove the moments, and with them the order and any gap.", "r²SCAN+rVV10 can choose the wrong magnetic order, or give one to a crystal that really has none."], "caution": "Some of these results are doubtful; see the notes after them.", "structure": {"cell": {"a": 7.13, "c": 6.328}, "sites": [["Cs", "2d", "1/3", "2/3", 0.2553], ["Na", "1a", 0, 0, 0], ["Ru", "1b", 0, 0, 0.5], ["Cl", "6i", 0.1595, 0.8405, 0.714]], "relaxed_in": "r²SCAN+rVV10", "before_relaxation": {"source": "a calculated one, made by putting other elements into a structure from the Materials Project or the Crystallography Open Database and relaxing it with the learned potential PET-OMat", "space_group": "P-3m1", "cell": {"a": 7.434, "c": 6.664}, "sites": [["Cs", "2d", "1/3", "2/3", 0.2936], ["Na", "1a", 0, 0, 0], ["Ru", "1b", 0, 0, 0.5], ["Cl", "6i", 0.152, 0.848, 0.7077]]}}, "values": {"formation_energy_eV_per_atom": -1.757, "energy_above_hull_meV_per_atom": 5, "cohesive_energy_eV_per_atom": 3.48, "band_gap_eV": 0.6, "gap_is_direct": true, "least_direct_gap_eV": 0.6, "density_g_per_cm3": 3.59, "volume_Å3_per_atom": 27.86, "magnetic_order": "antiferromagnetic", "kind_of_order_is_decided_in_this_method": false, "net_moment_μB_per_formula_unit": 0.0, "dimensions_of_bonding": 3, "is_polar": false, "nearest_neighbours_Å": {"Ru–Cl": 2.39, "Na–Cl": 2.67, "Cs–Cl": 3.57}, "neighbours": {"Cs": "12 Cl (6 at 3.57, 3 at 3.61 and 3 at 4.04 Å) [CsCl₁₂ anticuboctahedron]", "Na": "6 Cl at 2.67 Å [NaCl₆ octahedron, angles 79 to 101°]", "Ru": "6 Cl at 2.39 Å [RuCl₆ octahedron]", "Cl": "1 Ru at 2.39 Å, 1 Na at 2.67 Å and 4 Cs (2 at 3.57, 1 at 3.61 and 1 at 4.04 Å)"}, "shortest_distances_of_other_pairs_Å": {"Na–Ru": 3.16}, "lowest_mixture_of_other_formulas": [{"formula": "Cs3Ru2Cl9", "space_group": "P6_3/mmc", "share_of_atoms": 0.7, "formation_energy_eV_per_atom": -1.57, "structure_is_from": "the Materials Project"}, {"formula": "NaCl", "space_group": "Fm-3m", "share_of_atoms": 0.2, "formation_energy_eV_per_atom": -2.147, "structure_is_from": "the Materials Project"}, {"formula": "CsCl", "space_group": "Pm-3m", "share_of_atoms": 0.1, "formation_energy_eV_per_atom": -2.341, "structure_is_from": "the Materials Project"}], "energy_above_that_mixture_meV_per_atom": 5}, "notes_on_the_results": {"notes": ["Through its 6 Cl, Na shares faces with 2 Ru. Through its 6 Cl, Ru shares faces with 2 Na. That count leaves out Cs.", "The magnetic order is undecided, since the lowest states are too close to rank with confidence.", "A distortion to a lower symmetry strains the crystal by up to 0.4% and shifts atoms by up to 0.02 Å, which is averaged out in the structure that is given."], "on_the_method": {"known_error": "On compounds with a large volume per atom in our tests, it missed measured formation enthalpies by 0.06 eV per atom and volumes by 1.7% on average. Its competing phases and elements may have used any of our builds. Put on one zero, their energies agreed within 0.13 meV per atom in nine of ten, but about one magnetic run in fifty ended in another state."}}, "run_times": {"relaxation_and_ground_state": ["r²SCAN+rVV10 single point, 4 runs (10 atoms, spin-polarised): from 33 s (80 k-points, light settings) to 55 s (48 k-points) on 4 vCPUs (Intel Xeon), summing to 3.0 min.", "r²SCAN+rVV10 single point, 2 runs (spin-polarised): 19 s (20 atoms, 75 k-points, light settings) and 30 s (10 atoms, 384 k-points) on 16 vCPUs (Intel Xeon).", "r²SCAN+rVV10 relaxation (10 atoms, 150 k-points, spin-polarised, 8 steps): 60 s on 16 vCPUs (AMD EPYC).", "r²SCAN+rVV10 single point, 2 runs (10 atoms, light settings): 16 s (150 k-points) and 25 s (64 k-points, spin-polarised) on 4 vCPUs (Intel Xeon).", "r²SCAN+rVV10 single point, 12 runs (spin-polarised): from 6 s (10 atoms, 72 k-points, light settings) to 30 s (10 atoms, 144 k-points) on 16 vCPUs, summing to 3.2 min.", "r²SCAN+rVV10 relaxation, 2 runs (spin-polarised): 13 s (10 atoms, 72 k-points, 6 steps) and 30 s (20 atoms, 32 k-points, 4 steps) on 16 vCPUs.", "r²SCAN+rVV10 single point with band energies, 2 runs (20 atoms, 81 k-points, spin-polarised): 20 s (bands at 28 k-points) and 76 s (bands at 106 k-points) on 16 vCPUs.", "Together these used 2.2 vCPU-hours."]}}